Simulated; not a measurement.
{"formula": "TlSmMo2O8", "space_group": "P4/nnc", "property": "electric field gradients and quadrupole couplings", "method": {"name": "r²SCAN", "program": "our DFT code", "known_error": "In our tests on 74 crystals, 83 quadrupole couplings of various elements lay typically 10% from the measured ones, and within 25% four times in five, though small ones can be far off."}, "notes": ["The gradients are for atoms at rest. Vzz is the tensor's principal value of largest size. A coupling is the size of eQVzz/h, for the isotope's tabulated quadrupole moment Q (Stone, IAEA, INDC(NDS)-0833, 2021).", "Spin–orbit coupling is left out, which can move the gradients at and beside Tl. In our tests it moved some heavy elements' by next to nothing, and Bi's in Bi₂Se₃ by over half.", "We haven't compared a gradient at Tl with measurement, so the known error doesn't cover it.", "Any hyperfine field from the 4f moments of Sm is left out.", "The remaining notes are on the crystal's structure and ground state.", "Sm is calculated as trivalent, with its 4f electrons held in the core, so their moment and levels are left out. Its PAW file is pslibrary's, regenerated with an added f projector that was set by agreement with VASP.", "Sm's empty 4f level may really lie below the conduction band, and narrow the gap.", "The gap in r²SCAN is usually too narrow, unless a real 4f level lies inside it.", "The ground state's values with spin–orbit coupling are our DFT code's without it, plus the changes that VASP finds in r²SCAN, since our DFT code can't add it with our PAW files that hold 4f electrons in the core."], "caution": "Some of these results are doubtful; see the notes after them.", "values": {"sites": {"Tl": {"Vzz_1e21_V_per_m2": 7.51, "asymmetry": 0.0}, "Sm": {"Vzz_1e21_V_per_m2": null}, "Mo": {"Vzz_1e21_V_per_m2": -5.5, "asymmetry": 0.0, "isotope": "95Mo", "quadrupole_coupling_size_MHz": 2.93, "highest_NQR_line_MHz": 0.878}, "O": {"Vzz_1e21_V_per_m2": -2.43, "asymmetry": 0.96, "Vzz_axis": "at 85° to its shortest bond (to Mo)", "isotope": "17O", "quadrupole_coupling_size_MHz": 1.51, "highest_NQR_line_MHz": 0.401}}}, "structure": {"origin_choice": 2, "cell": {"a": 6.256, "c": 9.491}, "sites": [["Tl", "2a", 0.25, 0.25, 0.25], ["Sm", "2b", 0.25, 0.25, 0.75], ["Mo", "4d", 0.25, 0.75, 0], ["O", "16k", 0.0541, 0.636, 0.1116]], "relaxed_in": "r²SCAN", "starting_structure": "a calculated one from the Materials Project"}, "ground_state": {"method": "r²SCAN", "program": "our DFT code", "energy_above_hull_meV_per_atom": 0, "magnetic_order_without_4f_moments": "none"}, "notes_on_the_results": {"notes": ["In 10²¹ V/m², Vzz comes out as +8.03 (asymmetry 0.00) at Sm. That isn't given as a value, since the 4f electrons are frozen as a round shell, which leaves out their own gradient.", "By Löwdin's projections, O's p orbital along the axis of Vzz holds 1.66 electrons, and the two across it 1.58 each on average. These counts move charge from anions to cations, so they compare only between sites with like neighbours, and to about 0.03 electron. In our tests an imbalance of under 0.2 electron followed the gradient poorly.", "Where the asymmetry is near 1, Vzz's sign and axis say little."]}, "run_times": {"this_property": ["Our DFT code, r²SCAN single point with electric field gradients (24 atoms, 100 k-points): 13 s on 4 vCPUs (AMD EPYC).", "Our DFT code, r²SCAN single point (24 atoms, 100 k-points): 26 s on 4 vCPUs (AMD EPYC).", "Together these used 2.6 vCPU-minutes."]}}